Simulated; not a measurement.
{"formula": "C32H32ClN4O4Ru2", "space_group": "I-4", "property": "Bader charges", "method": {"name": "r²SCAN+rVV10, with Bader's analysis of the density", "program": "our DFT code", "known_error": "In our tests on over 100 crystals, our DFT code's and VASP's mean charges of an element differed by 0.01 e in the median, and by about 0.3 e at most, in perchlorates, where our DFT code's match a calculation with all the electrons."}, "notes": ["Sites are numbered by element in the order of the structure's list, and are given only where an element's atoms differ by 0.05 e or more.", "A Bader charge is not an oxidation state: in a salt it's usually smaller, and in an alloy it also counts how the atoms share the space.", "Our own script averages the atoms' charges, and gives any maximum of the density on a bond between two like atoms of a non-metal or metalloid to those atoms.", "The remaining notes are on the crystal's structure and ground state.", "Without a U, the gap in r²SCAN+rVV10 of a compound with moments on an open d shell can be several times too narrow.", "r²SCAN+rVV10 can choose the wrong magnetic order, or give one to a crystal that really has none."], "caution": "The crystal's structure or ground state is in some doubt; see the notes after the results.", "values": {"mean_charges_e": {"N": -1.28, "H": 0.09, "Ru": 1.31, "C": 0.15, "O": -1.16, "Cl": -0.65}, "charges_of_unlike_sites_e": {"H1": 0.05, "H2": 0.04, "H3": 0.05, "H4": 0.41, "H5": 0.04, "H6": 0.07, "H7": 0.04, "H8": 0.03, "C1": -0.04, "C2": -0.04, "C3": 1.45, "C4": -0.04, "C5": -0.04, "C6": -0.04, "C7": -0.03, "C8": -0.01}, "mean_basin_volumes_Å3": {"N": 14.6, "H": 6.2, "Ru": 12.6, "C": 10.3, "O": 14.8, "Cl": 28.1}}, "structure": {"cell": {"a": 13.975, "c": 7.362}, "sites": [["N", "8g", 0.0564, 0.1345, 0.3543], ["H", "8g", -0.0084, 0.7656, 0.9775], ["H", "8g", -0.0061, 0.5882, -0.0578], ["H", "8g", 0.0026, 0.3505, 0.5526], ["H", "8g", 0.0769, 0.1718, 0.243], ["H", "8g", 0.1223, 0.7541, 0.5969], ["H", "8g", 0.1402, 0.8531, 1.0309], ["H", "8g", 0.1487, 0.697, 0.3889], ["H", "8g", 0.1474, 0.3103, 0.9032], ["Ru", "4e", 0, 0, 0.3448], ["C", "8g", 0.0585, 0.7264, 0.9827], ["C", "8g", 0.06, 0.6277, -0.0391], ["C", "8g", 0.0779, 0.1749, 0.5092], ["C", "8g", 0.0796, 0.353, 0.5364], ["C", "8g", 0.1301, 0.2678, 0.5141], ["C", "8g", 0.1433, 0.7765, 1.0075], ["C", "8g", 0.1773, 0.7141, 0.5239], ["C", "8g", 0.2299, 0.2684, 0.4928], ["O", "8g", 0.0568, 0.1345, 0.6606], ["Cl", "2a", 0, 0, 0]], "relaxed_in": "r²SCAN+rVV10", "starting_structure": "a measured one from the Crystallography Open Database"}, "ground_state": {"method": "r²SCAN+rVV10", "program": "our DFT code", "energy_above_hull_meV_per_atom": 165, "magnetic_order": "antiferromagnetic"}, "notes_on_the_results": {"notes": ["The basins leave out 3% of the cell, where the density is under 0.001 electrons per bohr³.", "The remaining notes are on the crystal's structure and ground state.", "The ground state leaves out spin–orbit coupling, which is strong on Ru, and can change or remove the moments, and with them the order and any gap."]}, "run_times": {"this_property": ["Our DFT code, r²SCAN+rVV10 single point with Bader charges (150 atoms, 48 k-points, spin-polarised): 23 min on 16 vCPUs (AMD EPYC)."]}}